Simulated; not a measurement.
{"formula": "RuNb4S8", "space_group": "P6_3/mmc", "property": "Mössbauer parameters", "of": {"nucleus": "99Ru"}, "method": {"name": "r²SCAN", "program": "dft", "known_error": "In our tests its isomer shifts missed 11 measured ones by 0.06 mm/s on average, of a range of 1.9."}, "notes": ["The parameters are for atoms at rest. Velocities are for the γ ray of 89.4 keV. The coupling is eQVzz, for the excited level's tabulated quadrupole moment Q of +231 mb (Stone, IAEA, INDC(NDS)-0833, 2021).", "The isomer shift is against Ru metal, from the density at the nucleus by a straight line that is fitted to the measured shifts of 11 sites. Four of those are complex ions, which we calculated in salts of our own choice. We haven't compared this nucleus's calculated couplings with measured ones."], "values": {"sites": {"Ru": {"isomer_shift_mm_per_s": -0.63, "quadrupole_coupling_mm_per_s": 0.56, "Vzz_1e21_V_per_m2": 7.29, "asymmetry": 0, "Vzz_axis": "along c"}}}, "structure": {"cell": {"a": 6.676, "c": 11.955}, "sites": [["Ru", "2a", 0, 0, 0], ["Nb", "2b", 0, 0, 0.25], ["Nb", "6h", 0.4933, 0.9866, 0.25], ["S", "4f", "1/3", "2/3", 0.1159], ["S", "12k", 0.1657, 0.3314, 0.6204]], "relaxed_in": "r²SCAN", "starting_structure": "a guess, made by putting other elements into another crystal's structure, and relaxing or resizing it with learned potentials"}, "ground_state": {"method": "r²SCAN", "program": "dft", "energy_above_hull_meV_per_atom": 0, "magnetic_order": "none"}, "notes_on_the_results": {"notes": ["By Löwdin's projections, Ru's d orbitals hold 7.23 electrons, and dxy + dx²−y² − (dxz + dyz)/2 − dz² is +0.28, with z along the axis of Vzz. These counts move charge from anions to cations, so they compare only between sites with like neighbours, and to about 0.03 electron. A positive imbalance makes Vzz more positive, but uneven p orbitals, which aren't counted, often outweigh it."]}, "run_times": {"this_property": ["r²SCAN single point with electric field gradients (26 atoms, 320 k-points): 11 s on 16 vCPUs (AMD EPYC).", "r²SCAN single point with electric field gradients (26 atoms, 144 k-points): 33 s on 4 vCPUs (AMD EPYC).", "r²SCAN single point (26 atoms, 320 k-points): 14 s on 16 vCPUs (AMD EPYC).", "Together these used 8.9 vCPU-minutes."]}}